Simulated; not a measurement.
{"formula": "ScInO3", "space_group": "Pnma", "property": "surface energy and band edges", "of": {"face": "(0 1 0)", "terminations": ["O, with In at 0.71 Å beneath it as cut", "ScO, with O at 1.34 Å beneath it as cut"]}, "method": {"name": "r²SCAN on a slab", "program": "dft"}, "notes": ["The cut breaks 13.7 Sc–O (2.05 to 2.53 Å) and 6.9 In–O (2.29 Å) bonds per nm², for the two new faces together.", "The slab's two sides differ, so its energy and stress are their means, and any pair of numbers is in the order of the terminations.", "The slab is bare and stoichiometric. A learned potential (PET-OMat) chose its cut.", "The remaining notes are on the crystal's structure and ground state.", "The gap in r²SCAN is typically 20 to 30% too narrow, by our tests."], "caution": "Some of these results are doubtful; see the notes after them.", "values": {"mean_surface_energy_J_per_m2": null, "ionisation_energy_eV": null, "electron_affinity_eV": null}, "structure": {"cell": {"a": 5.539, "b": 8.197, "c": 5.263}, "sites": [["Sc", "4c", 0.0527, 0.25, 0.4791], ["In", "4a", 0, 0, 0], ["O", "4c", 0.4036, 0.25, 0.6642], ["O", "8d", 0.1839, 0.5872, 0.6797]], "relaxed_in": "r²SCAN", "starting_structure": "a guess, made by putting other elements into a known structure and scaling its cell", "slab": {"atoms": 60, "thickness_A": 24.6, "surface_cell": {"a": 5.26, "b": 5.54, "gamma": 90.0}}}, "ground_state": {"method": "r²SCAN", "program": "dft", "energy_above_hull_meV_per_atom": 141, "magnetic_order": "none"}, "notes_on_the_results": {"notes": ["As cut, the slab has an electric field inside, from a polar cut or from charge that passes between its sides, and it wasn't relaxed. Another termination of this face needn't have one. Such a field tilts a slab's levels, and makes its energy depend on its thickness. So its figures are unreliable, and none is given as a value.", "The remaining notes are on the crystal's structure and ground state.", "Another structure of this formula, one from OQMD in space group R-3, lies 103 meV per atom below the crystal."], "on_the_method": {"known_error": "None applies, since it gives no value."}}, "run_times": {"this_property": ["The learned potential PET-OMat, first guess at the structure, which DFT may not use (20 atoms): 15 s on 4 vCPUs (AMD EPYC).", "The learned potential PET-OMat, screening and relaxations of candidate slabs, 4 runs (at most 128 atoms): from 2.7 min (1 face) to 19 min (12 faces) on 16 vCPUs (AMD EPYC), summing to 32 min.", "r²SCAN relaxation in a fixed cell, 6 runs (cell with vacuum): from 24 s (40 atoms, 8 k-points, 5 steps) to 2.2 min (120 atoms, 6 k-points, 11 steps) on 16 vCPUs (AMD EPYC), summing to 6.0 min.", "r²SCAN single point, 12 runs: from 20 s (20 atoms, 880 k-points) to 6.9 min (120 atoms, 64 k-points, cell with vacuum) on 16 vCPUs (AMD EPYC), summing to 16 min.", "r²SCAN single point, 7 runs: from 9 s (20 atoms, 48 k-points) to 31 s (40 atoms, 12 k-points, cell with vacuum) on 4 vCPUs (AMD EPYC), summing to 1.8 min.", "r²SCAN single point with band energies, 3 runs (cell with vacuum): from 55 s (60 atoms, 12 k-points, bands at 22 k-points) to 2.0 min (100 atoms, 12 k-points, bands at 18 k-points) on 16 vCPUs (AMD EPYC), summing to 4.8 min.", "r²SCAN single point with band energies, 2 runs (20 atoms, bands at 1 k-point): 5 s (24 k-points) and 6 s (32 k-points) on 4 vCPUs (AMD EPYC).", "HSE06 single point with band energies (20 atoms, 24 k-points, bands at 2 k-points): 12 s on 16 vCPUs (AMD EPYC).", "HSE06 single point, 2 runs (cell with vacuum): 60 s (40 atoms, 6 k-points) and 2.2 min (80 atoms, 4 k-points) on 16 vCPUs (AMD EPYC).", "Together these used 17 vCPU-hours.", "These runs were for 5 cuts of its faces together."]}}